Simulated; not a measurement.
{"formula": "VFe4Pt5", "space_group": "P4/mmm", "property": "magnetocrystalline anisotropy and orbital moments", "method": {"name": "r²SCAN with spin–orbit coupling, in the projected form, by second variation, summed by tetrahedra", "program": "dft", "known_error": "On 20 ferromagnetic metals in our tests, given their measured structures and orders, it had the measured easy direction for 16 and the anisotropy constant within a factor of two for 10, but another order can reverse its sign. r²SCAN has no unique form for spins that can tilt. On 60 random magnets with small cells, in the DFT code but with smearing, older PAW data and coarser k-meshes, the spin–orbit part in its multicollinear form, which we trust less, differed from the projected form's by a median of 21%, and had the other sign for 6. In the projected form, second variation came within 10% of self-consistent runs for 56 of the 58 of those that had both."}, "notes": ["With so heavy an element, second variation can be a third off a self-consistent result.", "The anisotropy is for 0 K, and includes the dipolar energy. We haven't tested the orbital moments against measurements.", "The remaining notes are on the crystal's structure and ground state.", "r²SCAN puts the magnetic metals Cr, Fe and Co too low in energy beside many of their compounds, so one that has been made can seem unstable, most of all where that element is among its competing phases.", "r²SCAN can give a metal moments that are too large, or that the real one lacks, and can choose the wrong order."], "values": {"anisotropy_constant_MJ_per_m3": 7.83, "anisotropy_energy_meV_per_magnetic_atom": 1.7, "easy_axis": "c", "direction_is_clear_of_the_k_point_error": true, "orbital_moments_μB": {"spins along c": {"Fe1": 0.066, "Fe2": 0.067, "Pt1": 0.071, "Pt2": 0.029, "Pt3": 0.071}, "spins along a": {"Fe1": 0.072, "Fe2": 0.07, "Pt1": 0.082, "Pt2": 0.031, "Pt3": 0.08}}}, "structure": {"cell": {"a": 2.722, "c": 18.79}, "sites": [["V", "1a", 0, 0, 0], ["Fe", "2g", 0, 0, 0.2017], ["Fe", "2g", 0, 0, 0.4005], ["Pt", "1d", 0.5, 0.5, 0.5], ["Pt", "2h", 0.5, 0.5, 0.0992], ["Pt", "2h", 0.5, 0.5, 0.3009]], "relaxed_in": "r²SCAN", "starting_structure": "a calculated one from the Alexandria database"}, "ground_state": {"method": "r²SCAN", "program": "dft", "energy_above_hull_meV_per_atom": 33, "magnetic_order": "antiferromagnetic"}, "notes_on_the_results": {"notes": ["In the calculated order, spins are parallel out to 7.47 Å, and opposed in all of the Fe1–Fe1 pairs at 7.58 Å and in none at 7.70 Å. An element's sites are numbered as they come in the structure. The real crystal's pattern can be another.", "Spin–orbit coupling is added to the collinear state by second variation. In r²SCAN the spin moments within atomic spheres are Fe1 ±3.27, Fe2 ±3.29, Pt1 ±0.40, Pt2 ±0.20, Pt3 ±0.39 μB. The magnetic atoms are taken to be those of Fe1 and Fe2.", "The easy axis is c. Spins at right angles to it, along a, cost 1.70 meV per magnetic atom more, so K = 7.83 MJ/m³, to within about 0.10 from the k-points and how they are summed.", "In meV per magnetic atom, the energy along a less that along c is made of +1.87 from spin–orbit coupling in second variation with smearing, +0.02 from removing the smearing and −0.19 from the dipolar fields between the atoms (without a sample's shape). Half the change in each element's spin–orbit energy is V +0.00, Fe −0.35, Pt +2.15. That splits what two elements cause together equally between them, and would add up to the first part if second order were exact.", "Orbital moments are means over a site's atoms, projected on orthogonalised (Löwdin) atomic orbitals, in second variation, and positive where parallel to the atom's spin.", "The dipolar part is summed over the spin density of the run without spin–orbit coupling. It leaves out each atom's field on itself, taking an atom to be all the points that lie nearest to it.", "In its projected form, r²SCAN sees the spin density only along the direction that is being tested, so a tilt of the spins away from that direction has no exchange field.", "The finest k-mesh has 1,568 points. The directions' energies are summed on it by tetrahedra, which have no smearing but converge more slowly with the k-mesh. The density, the spin and orbital moments and the elements' shares have a Gaussian smearing of 0.1 eV. The PAW data and the cutoff, of 627 eV, are the defaults of the DFT code."]}, "run_times": {"this_property": ["r²SCAN single point (20 atoms, 196 k-points, spin-polarised): 30 s on 8 vCPUs (Intel Xeon).", "NumPy and SciPy, dipolar sum over the spin density: 8 s on 8 vCPUs (Intel Xeon).", "r²SCAN single point with force-theorem magnetic anisotropy, continued from the converged state, 2 runs (20 atoms, 196 k-points, spin-polarised): 2.1 min and 6.8 min (1,568-point k-mesh for the non-self-consistent bands) on 8 vCPUs (Intel Xeon).", "Together these used 76 vCPU-minutes."]}}